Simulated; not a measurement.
{"formula": "ZrMnCu4", "space_group": "F-43m", "property": "relaxed structure and formation energy", "method": {"name": "r²SCAN", "program": "dft", "known_error": "On magnetic metals in our tests, it missed measured formation enthalpies by 0.08 eV per atom and volumes by 2% on average. Its competing phases and elements may have used any of our builds. Put on one zero, their energies agreed within 0.13 meV per atom in nine of ten, but about one magnetic run in fifty ended in another state."}, "notes": ["A learned potential took the relaxation's first steps, and DFT finished it. No distortion of lower symmetry was looked for, except any that an order of spins or orbitals brings, so the crystal may be unstable against one.", "The hull is built from a list of measured and predicted phases of these elements, in the same method. Most of those were relaxed by a learned potential and then loosely by DFT, which in a few left the potential's cell as it was.", "In our tests the cohesive energies of 22 transition metals missed by 0.4 eV per atom on average, and a compound carries its elements' errors in proportion.", "The states at the Fermi level are averaged over about 0.1 eV.", "The formation energy is relative to ω-Zr (lower in r²SCAN than its usual form), antiferromagnetic δ-Mn (lower in r²SCAN than its usual form) and fcc Cu.", "Our list of phases has no other structure of this formula, so none was compared.", "r²SCAN can give a metal moments that are too large, or that the real one lacks, and can choose the wrong order."], "caution": "Some of these results are doubtful; see the notes after them.", "values": {"formation_energy_eV_per_atom": -0.131, "energy_above_hull_meV_per_atom": 32, "cohesive_energy_eV_per_atom": 4.21, "band_gap_eV": 0.0, "states_at_fermi_level_per_eV_per_atom": 0.68, "unenhanced_sommerfeld_coefficient_mJ_per_K2_per_mol_of_atoms": 1.6, "density_g_per_cm3": 8.01, "volume_Å3_per_atom": 13.84, "magnetic_order": "ferromagnetic", "kind_of_order_is_decided_in_this_method": false, "net_moment_μB_per_formula_unit": 3.9, "dimensions_of_bonding": 3, "is_polar": false, "nearest_neighbours_Å": {"Cu–Cu": 2.44, "Mn–Cu": 2.87, "Zr–Cu": 2.87}, "neighbours": {"Zr": "12 Cu at 2.87 Å and 4 Mn at 3.00 Å", "Mn": "12 Cu at 2.87 Å and 4 Zr at 3.00 Å", "Cu": "6 Cu (3 at 2.44 and 3 at 2.46 Å), 3 Mn at 2.87 Å and 3 Zr at 2.87 Å [icosahedron]"}, "lowest_mixture_of_other_formulas": [{"formula": "Zr14Cu51", "space_group": "P-6", "share_of_atoms": 0.75, "formation_energy_eV_per_atom": -0.176, "structure_is_from": "the Materials Project"}, {"formula": "Mn2Cu", "space_group": "I4/mmm", "share_of_atoms": 0.235, "formation_energy_eV_per_atom": -0.118, "structure_is_from": "our own calculations"}, {"formula": "ZrMn2", "space_group": "P6_3/mmc", "share_of_atoms": 0.015, "formation_energy_eV_per_atom": -0.171, "structure_is_from": "the Materials Project"}], "energy_above_that_mixture_meV_per_atom": 32}, "structure": {"cell": {"a": 6.925}, "sites": [["Zr", "4a", 0, 0, 0], ["Mn", "4c", 0.25, 0.25, 0.25], ["Cu", "16e", 0.6244, 0.6244, 0.6244]], "relaxed_in": "r²SCAN", "before_relaxation": {"source": "a calculated one from the Alexandria database", "space_group": "F-43m", "cell": {"a": 6.972}, "sites": [["Zr", "4a", 0, 0, 0], ["Mn", "4c", 0.25, 0.25, 0.25], ["Cu", "16e", 0.6245, 0.6245, 0.6245]]}}, "notes_on_the_results": {"notes": ["The magnetic order is undecided, since the lowest states are too close to rank with confidence."]}, "run_times": {"relaxation_and_ground_state": ["The learned potential PET-OMat, first guess at the structure, which DFT may not use (6 atoms): 9 s on 4 vCPUs (AMD EPYC).", "r²SCAN single point, 5 runs (spin-polarised): from 6 s (6 atoms, 5×5×5 k-mesh) to 34 s (12 atoms, 256 k-points, light settings) on 4 vCPUs, summing to 1.7 min.", "r²SCAN single point, 2 runs (spin-polarised): 12 s (12 atoms, 500 k-points) and 22 s (24 atoms, 128 k-points, light settings) on 16 vCPUs (AMD EPYC).", "r²SCAN relaxation (6 atoms, 8×8×8 k-mesh, spin-polarised, 5 steps): 15 s on 4 vCPUs (Intel Xeon).", "r²SCAN relaxation (12 atoms, 256 k-points, spin-polarised, 4 steps): 22 s on 16 vCPUs (AMD EPYC).", "r²SCAN single point with band energies (6 atoms, 10×10×10 k-mesh, bands at 108 k-points, spin-polarised): 27 s on 4 vCPUs (AMD EPYC).", "Together these used 25 vCPU-minutes."]}}